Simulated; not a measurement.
{"formula": "TlHgVO5", "space_group": "C2/c", "property": "refractive index and optical absorption", "method": {"name": "r²SCAN by independent particles, moved to HSE06's gap, without excitons, local fields, phonons or spin–orbit coupling", "program": "dft", "known_error": "In our tests on 54 crystals with direct gaps over 1.2 eV, it missed the refractive index measured below the gap by 3% on average, while Abbe numbers were about a quarter too high, and absorption near the edge was often only half the measured."}, "notes": ["If p, d or f levels of Tl and Hg form a band edge, spin–orbit coupling mixes them, which can brighten a weak or forbidden transition, though not one that parity forbids, and can shrink the spread between polarisations.", "The onsets share the error of HSE06's gap. In our tests on 25 oxides of early transition metals to which it gave 2 to 4 eV, HSE06 missed the measured gap, mostly an edge of absorption, by 0.4 eV on average, and was usually too wide.", "Coordinates of k are in the reciprocal axes of the conventional cell.", "The remaining notes are on the crystal's structure and ground state.", "The gap in r²SCAN is typically 20 to 30% too narrow, by our tests."], "caution": "The crystal's structure or ground state is in some doubt; see the notes after the results.", "structure": {"cell": {"a": 7.517, "b": 9.014, "c": 7.619, "beta": 113.47}, "sites": [["Tl", "4a", 0, 0, 0], ["Hg", "4e", 0, 0.3331, 0.25], ["V", "4e", 0, 0.6606, 0.25], ["O", "4e", 0, 0.1039, 0.25], ["O", "8f", 0.1009, 0.2291, 0.6342], ["O", "8f", 0.1719, 0.4555, 0.9122]], "relaxed_in": "r²SCAN", "starting_structure": "a calculated one from the Alexandria database"}, "values": {"refractive_index_at_long_wavelengths": 2.18, "electronic_permittivity": 4.74, "refractive_index_at_589_nm": 2.28, "refractive_index_at_589_nm_by_polarisation": {"nearly perpendicular to the bc plane": 2.15, "at 7° from c": 2.28, "along b": 2.39}, "birefringence_at_long_wavelengths": 0.217, "birefringence_at_589_nm": 0.237, "abbe_number": null, "onset_of_direct_absorption_at_1_per_μm_eV": 2.92, "onset_above_band_gap_eV": 0.5, "onset_of_direct_absorption_at_10_per_μm_eV": 4.1, "direct_absorption_at_589_nm_per_μm": 0, "efficiency_of_an_ideal_solar_cell_0.5_μm_thick_by_direct_absorption_percent": 4.6}, "ground_state": {"method": "r²SCAN", "program": "dft", "energy_above_hull_meV_per_atom": 37, "magnetic_order": "none"}, "notes_on_the_results": {"notes": ["Every transition is moved up by 0.97 eV, which makes the least direct gap 2.72 eV, as in HSE06. The band gap in HSE06 is 2.42 eV, and without phonons nothing is absorbed between the two.", "The transition across r²SCAN's least direct gap, at the zone-boundary point k = (0, 1, 0), is forbidden or nearly so: its Kane energy 2|p|²/m is under 0.01 eV. The first transition at that point whose mean Kane energy is 1 eV or more lies 1.86 eV higher.", "Some polarisation reaches 1 per μm at 2.88 eV, and at 3.13 eV all of them do, a spread of 0.25 eV. The first polarisation lies nearly perpendicular to the bc plane and the last at 19° from c, 81° apart.", "Up to 10 eV, the mean ε₂, smoothed by 0.1 eV, has peaks of 5.5 at 5.7 eV and 5.8 at 7.2 eV.", "The mean index rises by 0.0891 from 656 to 486 nm, for an Abbe number of 14.3, which doesn't count, since the crystal absorbs at or near those wavelengths.", "Sunlight (AM1.5G) offers 7.2 mA/cm² above the band gap of 2.42 eV, of which a film 500 nm thick on a mirror, with no reflection at its front, absorbs 2.4 by direct transitions. With only the radiative loss of a perfect absorber with that gap, a film's efficiency would be 4.6%. With so indirect a gap a real film also absorbs with a phonon's help, as silicon does, and could be far more efficient.", "The remaining notes are on the crystal's structure and ground state.", "The crystal's relaxation moved far from the starting structure."]}, "run_times": {"this_property": ["HSE06 single point with band energies (16 atoms, 84 k-points, bands at 4 k-points): 64 s on 16 vCPUs (Intel Xeon).", "r²SCAN single point with independent-particle optics (16 atoms, 84 k-points, 137 bands, k·p interpolation between the k-points): 99 s on 4 vCPUs (Intel Xeon).", "r²SCAN single point with independent-particle optics (16 atoms, 84 k-points, 1 k-point for the optics, 34 empty bands): 55 s on 4 vCPUs (Intel Xeon).", "Together these used 27 vCPU-minutes."]}}